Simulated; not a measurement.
{"formula": "Ta2AlB6", "space_group": "P6/mmm", "property": "plasma frequency and Fermi velocity", "method": {"name": "r²SCAN", "program": "The DFT code and BoltzTraP2 26.3.1", "known_error": "In our tests on 28 metals, its plasma frequencies missed the measured ones by 13% in the median and were mostly too high, most of all in the magnets Fe and FeSn, at 1.7 and 2.6 times the measured."}, "notes": ["BoltzTraP2 interpolated the bands from 231 irreducible k-points. The sums over the Fermi surface are at 300 K, without spin–orbit coupling. The plasma frequency is Drude's, unscreened. All electrons are taken to have one mean free path λ, which isn't calculated. Correlations that make electrons heavier are left out."], "structure": {"cell": {"a": 5.273, "c": 3.316}, "sites": [["Ta", "2c", "1/3", "2/3", 0], ["Al", "1a", 0, 0, 0], ["B", "6k", 0.3297, 0, 0.5]], "relaxed_in": "r²SCAN", "starting_structure": "a calculated one from the Alexandria database"}, "values": {"plasma_frequency_eV": 6.17, "rms_fermi_velocity_1e5_m_per_s": 7.63, "resistivity_times_mean_free_path_1e-16_ohm_m2": 10.3, "lowest_plasma_frequency_eV": 5.95, "highest_plasma_frequency_eV": 6.28, "resistivity_times_mean_free_path_along_best_axis_1e-16_ohm_m2": 10.1, "resistivity_times_mean_free_path_along_worst_axis_1e-16_ohm_m2": 10.7}, "ground_state": {"method": "r²SCAN", "program": "dft", "energy_above_hull_meV_per_atom": 110, "magnetic_order": "none"}, "notes_on_the_results": {"notes": ["The plasma frequency is 6.28 eV in the ab plane and 5.95 along c, with a root mean square of 6.17. On their own k-mesh, these sums have 0.22 states per eV and atom at the Fermi level.", "The resistivity times λ is 10.1 × 10⁻¹⁶ Ω m² in the ab plane and 10.7 along c, with a harmonic mean of 10.3."]}, "run_times": {"this_property": ["r²SCAN single point with band energies, 2 runs (9 atoms, 768 k-points): 9 s (bands at 96 k-points) and 11 s (bands at 231 k-points) on 4 vCPUs (AMD EPYC).", "r²SCAN single point with band energies (9 atoms, 768 k-points, bands at 320 k-points): 7 s on 16 vCPUs (AMD EPYC).", "BoltzTraP2, band interpolation and Boltzmann transport, 2 runs (9 atoms, 4 bands): 9 s (96 irreducible k-points) and 11 s (231 irreducible k-points) on 4 vCPUs (AMD EPYC).", "Together these used 4.5 vCPU-minutes."]}}